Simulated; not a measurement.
{"formula": "CaCl2", "space_group": "Pbca", "property": "band gap under pressure", "method": {"name": "r²SCAN, from cells of slightly less and more volume with the shape and atoms relaxed, at 0 K", "program": "dft", "known_error": "In our tests of r²SCAN on nine mostly stiff crystals without moments, the gap's dE/d ln V was on average 1.0 eV from the measured one and its dE/dP 7 meV per GPa, though a soft crystal's error per GPa can be many times that."}, "notes": ["The remaining notes are on the crystal's structure and ground state.", "The gap of a halide in r²SCAN is typically 25 to 35% too narrow, by our tests."], "caution": "Some of these results are doubtful; see the notes after them.", "values": {"gap_slope_with_pressure_meV_per_GPa": 9.7, "gap_slope_with_log_volume_eV": -0.35, "least_direct_gap_slope_with_log_volume_eV": 0.19, "hydrostatic_bulk_modulus_GPa": 35.9}, "structure": {"cell": {"a": 6.672, "b": 13.074, "c": 6.894}, "sites": [["Ca", "8c", 0.2291, 0.1127, 0.0442], ["Cl", "8c", 0.0008, 0.0286, 0.7371], ["Cl", "8c", 0.1468, 0.7067, 0.3826]], "relaxed_in": "r²SCAN", "starting_structure": "a calculated one from the Materials Cloud three-dimensional crystals database, as copied in the data set Massive Atomic Diversity"}, "ground_state": {"method": "r²SCAN", "program": "dft", "energy_above_hull_meV_per_atom": 6, "band_gap_eV": 6.14, "magnetic_order": "none"}, "notes_on_the_results": {"notes": ["With 2% less and more volume (steps of 0.02 in ln V), and the shape and atoms relaxed, the pressure changes by +0.74 and −0.70 GPa, which is a bulk modulus of 35.9 GPa. Each 1% of volume changes a by 0.35%, b by 0.45% and c by 0.20%.", "The r²SCAN gap changes by +5 meV when squeezed and by −9 meV when stretched, so dE/d ln V is −0.35 eV and dE/dP is 9.7 meV per GPa. The two sides differ, so that slope is rough.", "The least direct gap changes by −7 meV when squeezed and by 0 meV when stretched, so its dE/d ln V is 0.19 eV and its dE/dP is −5.4 meV per GPa. The two sides differ, so that slope is rough.", "A slope of under 1 eV in the volume is within the method's error, so even its sign is unsure.", "The remaining notes are on the crystal's structure and ground state.", "The crystal lies 6 meV per atom above another structure of this formula, one from the Materials Project in space group Pbcn."]}, "run_times": {"this_property": ["r²SCAN relaxation in a fixed cell, 8 runs (24 atoms, 64 k-points): from 12 s to 38 s (both of those: 3 steps) on 16 vCPUs, summing to 3.6 min.", "r²SCAN single point with band energies, 3 runs (24 atoms, 18 k-points): from 19 s (bands at 37 k-points) to 24 s (bands at 38 k-points) on 16 vCPUs (Intel Xeon), summing to 63 s.", "Together these used 75 vCPU-minutes."]}}